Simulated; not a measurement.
{"formula": "Nb3B4", "space_group": "Immm", "property": "core-level shift in X-ray photoemission", "of": {"line": "Nb 3d", "reference": "niobium, in space group 229"}, "method": {"name": "r²SCAN without spin–orbit coupling, with a core electron lifted to the Fermi level on one atom in a supercell of 63 atoms, and the valence electrons relaxed (ΔSCF). Our own script subtracts the reference crystal's result", "program": "VASP 6.6.1", "known_error": "In our tests on 43 lines of metals it missed the measured shifts by 0.3 eV on average, and Pd's and Pt's in intermetallics were about 0.6 too high."}, "notes": ["The sites of Nb are numbered as the structure lists them, and a value without a site is the mean over its atoms.", "A positive shift is a higher binding energy than the reference's. The initial-state part is from the level's depth in the ground state, and the screening part is positive where the hole is screened less well than in the reference. Satellites, vibrations and surfaces are left out.", "The level's depth is from the crystal's own cell, and the screening part from two runs of the supercell with the same settings, with the hole and without. There the hole's atom is a species of its own, and the others may have softer PAW files.", "The reference was calculated at its measured structure."], "structure": {"cell": {"a": 3.145, "b": 3.302, "c": 14.096}, "sites": [["Nb", "2a", 0, 0, 0], ["Nb", "4j", 0.5, 0, 0.185], ["B", "4i", 0, 0, 0.4358], ["B", "4j", 0.5, 0, 0.3678]], "relaxed_in": "r²SCAN", "starting_structure": "a calculated one from the Materials Project"}, "values": {"binding_energy_from_the_fermi_level_eV": 203.45, "binding_energy_shift_eV": 1.15, "initial_state_part_eV": 1.03, "screening_part_eV": 0.12, "binding_energy_from_the_fermi_level_by_site_eV": {"Nb1": 203.83, "Nb2": 203.26}, "binding_energy_shift_by_site_eV": {"Nb1": 1.53, "Nb2": 0.96}, "initial_state_part_by_site_eV": {"Nb1": 1.45, "Nb2": 0.82}, "screening_part_by_site_eV": {"Nb1": 0.08, "Nb2": 0.14}, "counted_from": "the Fermi level", "reference_counted_from": "the Fermi level"}, "ground_state": {"method": "r²SCAN", "program": "our DFT code", "energy_above_hull_meV_per_atom": 0, "magnetic_order": "none"}, "run_times": {"this_property": ["VASP, r²SCAN ground state with its core levels, 2 runs: 19 s (1 atom, 23×23×23 k-mesh) and 85 s (7 atoms, 1,296 k-points) on 16 vCPUs (AMD EPYC).", "VASP, r²SCAN ΔSCF core-level binding energy from a ground state and a core-hole run, 3 runs: from 7.2 min (27 atoms, 4×4×4 k-mesh) to 16 min (63 atoms, 48 k-points) on 16 vCPUs (AMD EPYC), summing to 39 min.", "Together these used 11 vCPU-hours.", "Its runs, timed or not, include those on its reference."]}}